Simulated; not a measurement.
{"formula": "Rb2LiLuCl6", "space_group": "Fm-3m", "property": "spin–orbit splittings at the band edges", "method": {"name": "r²SCAN with spin–orbit coupling", "program": "dft", "known_error": "In our tests on 11 semiconductors with no atom heavier than tellurium, r²SCAN's split-off energies were typically 5% under the measured ones (in Carrier and Wei, arXiv:cond-mat/0403409), while its gaps are usually too narrow, and its spin splittings have had only one test against measurement (Sakano et al., arXiv:1205.3005)."}, "notes": ["The bands, and so the gap, were made self-consistent with spin–orbit coupling, with no atom moved.", "The crystal has an inversion, which with time reversal keeps every level twofold, so no band's spins are split.", "The remaining notes are on the crystal's structure and ground state.", "The gap of a halide in r²SCAN+rVV10 is typically 25 to 35% too narrow, by our tests."], "structure": {"cell": {"a": 10.156}, "sites": [["Rb", "8c", 0.25, 0.25, 0.25], ["Li", "4a", 0, 0, 0], ["Lu", "4b", 0.5, 0.5, 0.5], ["Cl", "24e", 0.2481, 0, 0]], "relaxed_in": "r²SCAN+rVV10", "starting_structure": "a calculated one from the Alexandria database"}, "values": {"r²SCAN_gap_without_the_coupling_eV": 5.83, "r²SCAN_gap_with_the_coupling_eV": 5.75, "valence_top_at": "Γ", "conduction_bottom_at": "Γ", "valence_spin_splitting_meV": 0, "valence_spin_splitting_coefficient_α_eV_Å": 0, "conduction_split_off_energy_eV": 0.18, "conduction_spin_splitting_meV": 0, "conduction_spin_splitting_coefficient_α_eV_Å": 0}, "ground_state": {"method": "r²SCAN+rVV10", "program": "dft", "energy_above_hull_meV_per_atom": 0, "magnetic_order": "none"}, "notes_on_the_results": {"notes": ["Without the coupling, the valence edge at Γ is a threefold level. With it, the second pair of levels there lies under 1 meV lower than the first, and the third 66 meV lower. The closest fit to one threefold level has a split-off energy of 66 meV. That doesn't count as a value, since without the coupling another level lies only 225 meV beyond it, and may be among those pairs.", "Without the coupling, the conduction edge at Γ is a threefold level. With it, the edge there is fourfold, counting spins, and a twofold level lies 184 meV higher, which is the split-off energy."]}, "run_times": {"this_property": ["r²SCAN single point, 2 runs (10 atoms): 8 s (4×4×4 k-mesh) and 9 s (6×6×6 k-mesh) on 4 vCPUs (Intel Xeon).", "r²SCAN single point with band energies, 2 runs (10 atoms, 4×4×4 k-mesh): 6 s (bands at 2 k-points) and 9 s (bands at 20 k-points) on 4 vCPUs (Intel Xeon).", "r²SCAN+SOC single point with band energies (10 atoms, 4×4×4 k-mesh, with a search for the band edges over many further k-points): 6 s on 16 vCPUs (AMD EPYC).", "Together these used 3.7 vCPU-minutes."]}}